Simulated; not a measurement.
{"formula": "CaNiSc4O8", "space_group": "R3m", "property": "band gap", "method": {"name": "HSE06, without phonons or spin–orbit coupling", "program": "dft", "known_error": "In our tests on 44 magnetic insulators of 3d metals, HSE06 missed the measured gap, mostly an edge of absorption, by 0.7 eV on average, and was usually too wide."}, "notes": ["Whether the gap is direct is judged in the zone of the magnetic cell, which is twice as large as the crystal's primitive cell and folds its bands.", "Excitations within a partly filled d shell can absorb light far below this gap.", "The remaining notes are on the crystal's structure and ground state.", "r²SCAN+U can choose the wrong magnetic order, or give one to a crystal that really has none."], "values": {"band_gap_eV": 5.32, "gap_type": "indirect", "least_direct_gap_eV": 5.38, "sizes_of_the_largest_moments_within_atomic_spheres_μB": {"Ni": 1.71}}, "structure": {"cell": {"a": 6.331, "c": 15.156}, "sites": [["Ca", "3a", 0, 0, 0], ["Ni", "3a", 0, 0, 0.3758], ["Sc", "3a", 0, 0, 0.7541], ["Sc", "9b", 0.1633, 0.8367, 0.2119], ["O", "3a", 0, 0, 0.1429], ["O", "3a", 0, 0, 0.6202], ["O", "9b", 0.159, 0.841, 0.4647], ["O", "9b", 0.188, 0.812, 0.9546]], "relaxed_in": "r²SCAN+U (U = 2.4 eV on Ni)", "starting_structure": "a calculated one from the Alexandria database"}, "ground_state": {"method": "r²SCAN+U", "program": "dft", "energy_above_hull_meV_per_atom": 83, "band_gap_eV": 4.12, "magnetic_order": "antiferromagnetic"}, "run_times": {"this_property": ["HSE06 single point with band energies (28 atoms, 25 k-points, bands at 5 k-points, spin-polarised): 1.7 min on 16 vCPUs (AMD EPYC)."]}}